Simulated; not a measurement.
{"subject": "Diffusion of one Au adatom at a close-packed step of V(110)", "series": ["Adatoms at a close-packed step of V(110), in which the adatom changes", "Au adatoms at a close-packed step of metals' bcc (110) faces, in which the substrate's metal changes"], "substrate": "The cell has V₈₀ and one adatom, in 10.25 × 11.07 Å at 90°, and is 24.1 Å high. It was cut from the bcc crystal (a = 2.959 Å in PBEsol), with close-packed rows along x, and its lowest 40 atoms are held. The slab is the vicinal (5 4 1) face, whose straight steps have no kinks and lie only four or five rows apart. In PBEsol the slab's moments of over 0.3 μB are all parallel. The clean slab was relaxed in each semilocal method, also from one random shake, which found nothing lower by over 0.02 eV. No other reconstruction was tried, whatever the real face does.", "method": {"PBEsol": "Plane-wave PAW in the DFT code, with a cutoff of 420 eV (the middle of a smooth one), 3 × 3 k-points centred on Γ, Gaussian smearing of 0.15 eV extrapolated to zero, and a dipole correction. Spin is collinear, with a free moment. Each site and saddle is converged to 0.03 eV/Å on DFT's own forces, and each saddle's DFT curvature along its path is negative or nearly zero, unless a doubt says otherwise. Forces had an SCF tolerance of 1e-6 eV an atom, which is looser than the default. Each energy had the default, and the program's search for lower electronic states. In a magnetic slab that search keeps the order of the slab's moments.", "r²SCAN+rVV10": "Converged in the same way at its own lattice constant (+0.6%), with a cutoff of 450 eV. PBEsol's points didn't give its barriers, so it had a search of its own, from those paths.", "RPBE": "Converged in the same way at its own lattice constant (+2.1%), with a cutoff of 420 eV. PBEsol's points didn't give its barriers, so it had a search of its own, from those paths.", "search": "The learned potential PET-OMat-S v1.0.0 and then PET-MAD-S v1.6.0, corrected to this case's 45 PBEsol points, proposed the structures. From 21 unlike places it found 4 sites and traced 5 paths between sites, and 2 exchanges with one surface atom, of which DFT followed the lowest if it came within about 0.6 eV of the hops. Every energy here is DFT's, but which sites a saddle joins, and the stability of each point in other directions, rest on that corrected potential.", "left_out": "The energies have no zero-point or thermal part, and no spin–orbit coupling. The cell is neutral, and the surface has no defects but those named."}, "known_errors": ["Against 5 measured barriers along steps, r²SCAN+rVV10's median error is 35% (0.27 eV), and against 10 measured Ehrlich–Schwoebel barriers it is 0.15 eV (120% of their mean size), with 0.68 eV the worst. PBEsol's are 39% and 136%, and RPBE's 30% and 98%. Always guessing the median measured value would err by 18% and 0.05 eV (44%), so both miss our marks. It was noticed afterwards that one measured descent probably counts from a trap at the step's brink. Counted so, r²SCAN+rVV10's median error falls to 0.10 eV (85%), which still misses. Real steps have kinks, at which descent can be easier. On flat faces, mostly of metals, r²SCAN+rVV10's barriers have a median error of 26% against 87 measurements, which misses our mark of 20%.", "Against 26 measured adsorption energies of metal atoms, nearly all on metals, r²SCAN+rVV10's median error is 26% (0.53 eV; always guessing the measured median gives 15%), and it binds too strongly in 21. That misses our mark of 10%.", "A harder search from other starts, begun on another potential, was made for 7 random cases of this sort (1 slower one had not ended, and may do worse). It changed none of 27 barriers by over 0.03 eV, and 1 more had a value in only one of the searches. Rearranged structures are only met by chance, and it met one over 0.1 eV below the usual search's lowest in none of those cases.", "In 4 random cases at steps, one more layer with a finer k-mesh and more vacuum changed barriers by a mean of 0.02 eV (4% of their mean size) and at most 0.05 eV, and adsorption energies by a mean of 0.01 eV (1% or less of their mean size) and at most 0.01 eV. It changed one case's Ehrlich–Schwoebel barriers by more, from +0.09 to -0.06 eV by a hop, and from -0.07 to -0.16 by exchange. Wider terraces weren't tried. "], "meanings": "An adsorption energy is from the clean slab and the free atom, and is negative where the atom binds. The terrace's hop runs along the step, between the first and second rows behind the edge's own. A barrier for descending counts from the lowest site at the brink, or from the terrace's if the brink has none. An Ehrlich–Schwoebel barrier is the descent's saddle less that of the terrace's hop. In an exchange the adatom takes the place of an atom of the edge, and pushes it out to the step's foot. Exchange on the terrace and along the foot isn't covered, though on some (100) faces it is the terrace's easier move.", "doubts": ["Some of these results are doubtful; see the notes after them."], "energies_eV": {"barrier for hopping on the terrace": {"PBEsol": 0.32, "RPBE": 0.277}, "barrier for hopping along the step's foot": {"PBEsol": 0.32, "RPBE": 0.261}, "barrier for descending by a hop": {"PBEsol": 0.642, "r²SCAN+rVV10": 0.846, "RPBE": 0.497}, "Ehrlich–Schwoebel barrier, by a hop": {"PBEsol": 0.465, "RPBE": 0.342}, "barrier for descending by exchange": {"PBEsol": 0.436, "r²SCAN+rVV10": 0.271, "RPBE": 0.398}, "Ehrlich–Schwoebel barrier, by exchange": {"PBEsol": 0.259, "RPBE": 0.243}, "energy at the step's foot, from the terrace": {"PBEsol": -0.382, "RPBE": -0.168}, "adsorption energy at the step's foot": {"PBEsol": -4.859, "r²SCAN+rVV10": -4.727, "RPBE": -3.745}}, "not_found": ["r²SCAN+rVV10 has no barrier for hopping on the terrace, as its search found no stable site or no path for that."], "agreement_between_methods": ["The barrier for hopping along the step's foot spans 0.059 eV among these 3 methods, or 20% of their mean size.", "The adsorption energy at the step's foot spans 1.114 eV among these 3 methods, or 25% of their mean size.", "Of descent by a hop and descent by exchange, descent by exchange is lower in PBEsol, r²SCAN+rVV10 and RPBE.", "They agree on the sign of each energy that more than one of them gives."], "rates_per_second": {"about": "At 25, 100, 250 and 400 °C, for crossing one copy of that saddle from the site that its barrier counts from, by transition-state theory with no tunnelling or recrossing. Every method takes PBEsol's prefactors, which treat the adatom alone, on a held slab, as a quantum harmonic oscillator. The prefactors haven't been checked against measurements, and an error of 0.1 eV in a barrier changes a rate 49-fold at 25 °C and 5.6-fold at 400 °C.", "hopping on the terrace": {"prefactor": "1.1e12, 1.1e12, 1.1e12, 1.1e12 (from vibrations of 1.0, 2.1 and 3.5 THz at the site, and 2.0 and 3.5 THz across the saddle)", "PBEsol": "4.1e6, 5.0e7, 8.7e8, 4.2e9", "RPBE": "2.2e7, 1.9e8, 2.3e9, 8.9e9", "fastest_over_slowest": "5.3, 3.8, 2.6, 2.1"}, "hopping along the step's foot": {"prefactor": "1.4e12, 1.4e12, 1.4e12, 1.4e12 (from vibrations of 1.5, 2.3 and 3.2 THz at the site, and 2.4 and 3.2 THz across the saddle)", "PBEsol": "5.6e6, 6.8e7, 1.2e9, 5.8e9", "r²SCAN+rVV10": "1.7e7, 1.6e8, 2.2e9, 9.3e9", "RPBE": "5.6e7, 4.3e8, 4.4e9, 1.6e10", "fastest_over_slowest": "9.9, 6.3, 3.7, 2.8"}, "descending by a hop": {"prefactor": "1.3e12, 1.3e12, 1.3e12, 1.3e12 (from vibrations of 1.2, 1.9 and 3.4 THz at the site, and 1.7 and 3.4 THz across the saddle)", "PBEsol": "1.8e1, 2.8e3, 8.5e5, 2.0e7", "r²SCAN+rVV10": "6.5e-3, 4.9e0, 9.2e3, 6.0e5", "RPBE": "5.2e3, 2.5e5, 2.1e7, 2.5e8", "fastest_over_slowest": "7.9e5, 5.2e4, 2.3e3, 4.1e2"}, "descending by exchange": {"prefactor": "1.1e12, 1.1e12, 1.1e12, 1.1e12 (assumed to be that for hopping on the terrace, so these rates may be tenfold off or more)", "PBEsol": "4.5e4, 1.4e6, 6.6e7, 5.7e8", "r²SCAN+rVV10": "2.8e7, 2.3e8, 2.6e9, 9.8e9", "RPBE": "2.0e5, 4.4e6, 1.5e8, 1.1e9", "fastest_over_slowest": "6.2e2, 1.7e2, 39, 17"}}, "sites_and_saddles_in_PBEsol": {"terrace site": {"nearest_neighbours_A": "2 V at 2.54, 1 V at 2.81, 1 V at 2.84", "distance_beyond_the_edge's_row_A": -3.54, "height_over_the_edge's_row_A": 2.12, "most_displaced_atom_of_the_slab": "V, by 0.10 Å", "adatom's_Bader_charge_e": -0.71, "adatom's_Hirshfeld_moment_muB_along_the_top_layer's": 0.0, "change_in_the_work_function_eV": -0.14, "atoms_around_the_adatom_A": "Au 0.00 0.00 0.00; V 0.96 0.91 -2.17; V -0.91 -1.64 -1.71; V -1.64 0.83 -2.12; V 1.69 -1.53 -1.69; V 0.03 -0.69 -3.88; V 0.12 3.19 -2.53; V -3.39 -1.58 -1.74; V 0.00 -3.91 -1.42; V 3.46 0.84 -2.17"}, "saddle on the terrace": {"energy_over_the_terrace_site_eV": 0.32, "nearest_neighbours_A": "2 V at 2.50", "distance_beyond_the_edge's_row_A": -3.53, "height_over_the_edge's_row_A": 2.16, "most_displaced_atom_of_the_slab": "V, by 0.17 Å", "adatom's_Bader_charge_e": -0.71, "adatom's_Hirshfeld_moment_muB_along_the_top_layer's": 0.0, "change_in_the_work_function_eV": -0.12, "adatom's_rough_share_of_the_motion_along_the_path": 0.94, "atoms_around_the_adatom_A": "Au 0.00 0.00 0.00; V -0.46 0.95 -2.27; V 0.47 -1.68 -1.80; V -2.08 -1.52 -1.69; V 2.11 0.82 -2.12; V 2.98 -1.59 -1.76; V -2.98 0.87 -2.20; V -1.27 -0.69 -3.92; V 1.29 -0.69 -3.91"}, "site at the brink": {"energy_over_the_terrace_site_eV": 0.143, "nearest_neighbours_A": "1 V at 2.56, 1 V at 2.57, 1 V at 2.76, 1 V at 2.83", "distance_beyond_the_edge's_row_A": -1.06, "height_over_the_edge's_row_A": 2.06, "most_displaced_atom_of_the_slab": "V, by 0.19 Å", "adatom's_Bader_charge_e": -0.73, "adatom's_Hirshfeld_moment_muB_along_the_top_layer's": 0.0, "change_in_the_work_function_eV": -0.06, "atoms_around_the_adatom_A": "Au 0.00 0.00 0.00; V 1.01 0.96 -2.14; V -0.75 -1.61 -1.86; V -1.59 0.86 -2.09; V 1.82 -1.29 -1.73; V 0.14 -0.66 -3.89; V -3.26 -1.37 -1.80; V 0.18 3.25 -2.58"}, "saddle of the descent by a hop": {"energy_over_the_terrace_site_eV": 0.785, "nearest_neighbours_A": "1 V at 2.51, 1 V at 2.53", "distance_beyond_the_edge's_row_A": 1.14, "height_over_the_edge's_row_A": 1.89, "most_displaced_atom_of_the_slab": "V, by 0.08 Å", "adatom's_Bader_charge_e": -0.58, "adatom's_Hirshfeld_moment_muB_along_the_top_layer's": 0.0, "change_in_the_work_function_eV": 0.06, "adatom's_rough_share_of_the_motion_along_the_path": 0.98, "atoms_around_the_adatom_A": "Au 0.00 0.00 0.00; V 1.30 0.77 -2.01; V -1.29 0.79 -2.03; V 0.47 -0.83 -3.66; V 0.43 3.08 -2.39; V -2.10 -0.85 -3.67"}, "saddle of the descent by exchange": {"energy_over_the_terrace_site_eV": 0.579, "nearest_neighbours_A": "1 V at 2.62, 1 V at 2.64, 2 V at 2.73, 1 V at 2.85, 1 V at 3.09", "distance_beyond_the_edge's_row_A": -0.47, "height_over_the_edge's_row_A": 1.26, "most_displaced_atom_of_the_slab": "V, by 1.80 Å, with its neighbours 1 V at 2.22, 1 V at 2.31, 1 Au at 2.64, 1 V at 2.65 Å", "adatom's_Bader_charge_e": -0.97, "adatom's_Hirshfeld_moment_muB_along_the_top_layer's": 0.04, "change_in_the_work_function_eV": 0.07, "adatom's_rough_share_of_the_motion_along_the_path": 0.24, "atoms_around_the_adatom_A": "Au 0.00 0.00 0.00; V -1.14 1.79 -1.53; V 0.15 -2.45 -0.98; V 1.52 1.74 -1.45; V 2.40 -0.66 -1.13; V -2.47 -0.62 -1.27; V 0.61 0.04 -3.03; V -1.08 -2.29 -2.82; V -1.93 0.15 -3.29; V 1.59 -2.33 -2.79"}, "site at the step's foot": {"energy_over_the_terrace_site_eV": -0.382, "nearest_neighbours_A": "1 V at 2.56, 1 V at 2.64, 1 V at 2.69, 1 V at 2.84, 1 V at 2.86, 1 V at 2.93", "distance_beyond_the_edge's_row_A": 2.41, "height_over_the_edge's_row_A": 0.16, "most_displaced_atom_of_the_slab": "V, by 0.17 Å", "adatom's_Bader_charge_e": -0.93, "adatom's_Hirshfeld_moment_muB_along_the_top_layer's": 0.0, "change_in_the_work_function_eV": 0.06, "atoms_around_the_adatom_A": "Au 0.00 0.00 0.00; V 0.89 0.76 -2.27; V -0.86 -1.77 -1.76; V -0.90 2.48 -0.53; V -1.73 0.71 -2.13; V 1.63 2.28 -0.59; V 1.74 -1.64 -1.70; V 0.01 -0.81 -3.97; V 3.38 0.75 -2.18; V -0.04 3.12 -2.68; V -3.39 -1.65 -1.74; V -3.42 2.27 -0.63"}, "saddle along the step's foot": {"energy_over_the_terrace_site_eV": -0.062, "nearest_neighbours_A": "1 V at 2.55, 1 V at 2.59, 1 V at 2.61", "distance_beyond_the_edge's_row_A": 2.45, "height_over_the_edge's_row_A": 0.24, "most_displaced_atom_of_the_slab": "V, by 0.19 Å", "adatom's_Bader_charge_e": -0.87, "adatom's_Hirshfeld_moment_muB_along_the_top_layer's": 0.0, "change_in_the_work_function_eV": 0.04, "adatom's_rough_share_of_the_motion_along_the_path": 0.94, "atoms_around_the_adatom_A": "Au 0.00 0.00 0.00; V -0.58 0.77 -2.36; V 0.40 -1.73 -1.89; V 0.29 2.51 -0.66; V 2.02 0.76 -2.23; V -2.21 2.19 -0.72; V -2.16 -1.60 -1.78; V 2.78 2.38 -0.63; V 2.93 -1.65 -1.80; V -3.14 0.77 -2.32"}}, "clean_surface": {"work_function_eV": {"PBEsol": 4.48, "r²SCAN+rVV10": 4.45, "RPBE": 4.24}, "largest_Hirshfeld_moment_of_an_atom_muB": {"PBEsol": 0.64, "r²SCAN+rVV10": 2.31, "RPBE": 1.67}}, "free_atom": {"moment_muB": {"PBEsol": 1.0, "r²SCAN+rVV10": 1.0, "RPBE": 1.0}}, "notes_on_the_results": {"doubts": ["The separate search in RPBE gave a lower barrier for descending by a hop. Its saddle isn't quite PBEsol's, so the difference may be a missed path's, and not the functional's.", "The separate search in r²SCAN+rVV10 gave a lower barrier for descending by exchange. Its saddle isn't quite PBEsol's, so the difference may be a missed path's, and not the functional's.", "For the clean slab, the program warned in RPBE of saddle point.", "For the terrace site and saddle on the terrace, the program warned in RPBE that it couldn't confirm the electronic state as the lowest."]}, "run_times": ["r²SCAN+rVV10 relaxation of a bulk metal in the DFT code (1 atoms): 10 s on 8 vCPUs (AMD EPYC).", "r²SCAN+rVV10 relaxation of a clean slab (80 atoms): 12,886 s on 16 vCPUs (AMD EPYC).", "PBEsol relaxation of a bulk metal in the DFT code (1 atoms): 11 s on 8 vCPUs (AMD EPYC).", "PBEsol relaxation of a clean slab, 2 runs (80 atoms): 578 to 2,533 s each on 16 vCPUs (Intel Xeon).", "search for sites and paths on the learned potential PET-OMat-S v1.0.0 (81 atoms): 230 s on 8 vCPUs (AMD EPYC).", "PBEsol single points that steer the search in the DFT code, 9 runs (81 atoms): 19 to 32 s each on one H100.", "search for sites and paths on the learned potential PET-MAD-S v1.6.0, corrected to the DFT points so far, 9 runs (81 atoms): 199 to 1,027 s each on 8 vCPUs (AMD EPYC, Intel Xeon).", "PBEsol points that settle a minimum, and its search for lower states, in the DFT code, 3 runs (81 atoms): 53 to 62 s each on one H100.", "PBEsol points that settle a saddle, and its search for lower states, in the DFT code, 4 runs (81 atoms): 55 to 69 s each on one H100.", "PBEsol single point of a clean slab, with the search for lower states, in the DFT code (80 atoms): 1,131 s on 16 vCPUs (Intel Xeon 6975P-C).", "PBEsol states of a free atom in the DFT code (1 atoms): 10 s on 8 vCPUs (AMD EPYC).", "PBEsol single points for the adatom's vibrations in the DFT code, 6 runs (81 atoms): 33 to 44 s each on one H100.", "r²SCAN+rVV10 single point of a clean slab, with the search for lower states, in the DFT code (80 atoms): 1,281 s on 16 vCPUs (AMD EPYC 9755).", "r²SCAN+rVV10 states of a free atom in the DFT code (1 atoms): 21 s on 8 vCPUs (AMD EPYC).", "r²SCAN+rVV10 points that settle a minimum, and its search for lower states, in the DFT code, 4 runs (81 atoms): 67 to 110 s each on one H100.", "r²SCAN+rVV10 points that settle a saddle, and its search for lower states, in the DFT code, 7 runs (81 atoms): 90 to 207 s each on one H100.", "r²SCAN+rVV10 single points that steer the search in the DFT code, 9 runs (81 atoms): 14 to 59 s each on one H100.", "RPBE relaxation of a bulk metal in the DFT code (1 atoms): 10 s on 8 vCPUs (AMD EPYC).", "RPBE relaxation of a clean slab, 2 runs (80 atoms): 607 to 1,824 s each on 16 vCPUs (AMD EPYC 9755, Intel Xeon 6975P-C).", "RPBE single point of a clean slab, with the search for lower states, in the DFT code (80 atoms): 1,165 s on 16 vCPUs (Intel Xeon 6975P-C).", "RPBE states of a free atom in the DFT code (1 atoms): 9 s on 8 vCPUs (AMD EPYC).", "RPBE points that settle a minimum, and its search for lower states, in the DFT code, 4 runs (81 atoms): 71 to 120 s each on one H100.", "RPBE points that settle a saddle, and its search for lower states, in the DFT code, 6 runs (81 atoms): 61 to 156 s each on one H100.", "RPBE single points that steer the search in the DFT code, 6 runs (81 atoms): 27 to 113 s each on one H100."]}